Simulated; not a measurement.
{"subject": "2H-MoTe₂ with V on 3.12% of the Mo sites (4.1×10²⁰ cm⁻³)", "series": ["Dopants on 3.12% of the Mo sites of 2H-MoTe₂ (4.1×10²⁰ cm⁻³)", "V on Mo in 2H-MoTe₂"], "host": {"name": "2H-MoTe₂", "space_group": "P6_3/mmc", "conventional_vectors_ang": {"a": [3.542, 0.0, 0.0], "b": [-1.771, 3.068, 0.0], "c": [0.0, 0.0, 14.181]}, "about": "Its lattice was relaxed beforehand in our DFT code, with r²SCAN+rVV10. It's the bulk layered crystal, and not a monolayer. Where the cell has several layers, only one holds a dopant.", "conduction_edge_at": "0.58 of the way from Γ to K", "valence_edge_at": "Γ"}, "cell": {"about": "One neutral dopant in a periodic cell with the undoped lattice, so the dopants form an ordered array, all of them substitutional, with no pairs, clusters or compensating defects. It doesn't show whether so much can be dissolved, or how much of it would be active in a real sample. In particular, one neutral dopant can't form a negative DX centre by taking another's electron.", "formula": "Mo31Te64V", "nearest_dopants_apart_ang": 14.2, "vectors_ang": [[7.084, -12.271, 0.0], [-7.084, -12.271, 0.0], [0.0, 0.0, -14.181]]}, "structure": {"method": "r²SCAN+rVV10 in VASP 6.6.1 (our patched build), on a k-mesh of 3×3×3, through Γ, with our own optimiser. PBEsol first relaxed 6 starts with no symmetry in a cell of 72 atoms: the dopant on its site, with its neighbours moved out or in, with a bond broken in either of two ways, and shaken. r²SCAN+rVV10 then relaxed the lowest few there, each with the symmetry that it nearly had, and the best once more with no symmetry and a bond stretched. The lowest, and up to three others that might be lower at this concentration, were then relaxed in this cell. A form with less symmetry is taken only if it's lower by about 0.03 eV. In r²SCAN+rVV10, a dopant whose valence differs from the replaced atom's began with a moment, and unless one is given lost it, or was lower without it. A hybrid's own relaxation, which wasn't run, might trap a carrier that this leaves free.", "site": "Mo site, beside 6 Te", "point_group": "-6m2", "keeps_the_site's_symmetry": true, "dopant's_move_ang": 0.0, "bonds_ang": ["Te 2.680", "Te 2.680", "Te 2.680", "Te 2.680", "Te 2.680", "Te 2.680"], "the_replaced_atom's_bonds_ang": ["Te 2.722", "Te 2.722", "Te 2.722", "Te 2.722", "Te 2.722", "Te 2.722"], "atoms_near_the_dopant_ang": ["V 0.000 0.000 0.000", "Te 0.000 2.023 1.757", "Te 0.000 2.023 -1.757", "Te -1.752 -1.012 1.757", "Te -1.752 -1.012 -1.757", "Te 1.752 -1.012 1.757", "Te 1.752 -1.012 -1.757", "Mo -1.783 -3.099 0.000", "Mo 1.792 3.094 0.000", "Mo 1.783 -3.099 0.000", "Mo 3.575 0.005 0.000", "Mo -1.792 3.094 0.000", "Mo -3.575 0.005 0.000"]}, "lattice_strain": {"method": "r²SCAN+rVV10 in VASP 6.6.1 (our patched build): the doped cell's stress, less the undoped cell's and corrected for the plane waves' cutoff and the forces left on its atoms, over the host's stiffness. This is the strain that would free the cell, to first order, averaged over the dopant's orientations. It includes the free carriers' own effect. The bands below are at the undoped lattice, and the gap's further change is the undoped host's under this strain, in r²SCAN+rVV10.", "known_error": "Against measured lattices, for 17 dopants in Si, Ge, diamond, GaAs, GaSb and two oxides, the median error in the strain over the dopants' density was 0.25 Å³, or 9%, with every sign right, which passed our check. In those oxides, Nb's in SrTiO₃ was 1% too large, and Sn's in In₂O₃ 37% too small. It has no layered host. ", "mean_linear_strain_percent": -0.077, "by_axis_percent": {"across c": 0.123, "along c": -0.477}, "linear_strain_over_the_dopants'_density_ang3": -1.91, "gap's_further_change_eV": -0.028}, "bands": {"method": "Each method is a self-consistent run in VASP 6.6.1 (our patched build) on the structure above, with a Gaussian smearing of 0.08 eV and no spin–orbit coupling. Our own script unfolds its orbitals by projecting them on the host's Bloch states. A doped cell's band edge is where most of the weight of the host's edge state has gone, so the dopant's own states may lie in the gap beyond it. Where the dopant splits degenerate states, an edge or valley is the mean of those that fold onto one k-point of the cell. Changes are from the same cell with no dopant, and an edge's own shift is against the mean potential at the cores of the host's atoms beyond the dopant's neighbours. A share on an atom is that of the weight within all the atoms' spheres. Carriers count as free where over half of their orbital (or 35%, if that gives a whole number of them) lies on the host's few states nearest the edge, or nearly all on its nearest dozen, and the edge itself holds some. Two filled orbitals that share one such state evenly count as one. The plane waves reach 330 eV, with the PAW files Mo_sv, Te_GW and V_sv. The undoped host's Fermi surface for that many carriers comes from fine k-meshes of its primitive cell, in the same method, at 0 K, and gives the rigid bands' values. The unfolded band's shift and slope at 2 pairs of k-points then give the values with the dopant, and those with the same carriers in a uniform background in its place. Those points lie away from the array's Bragg planes, on HSE06's surface for the nearest of 0.5, 1, 2 or 3 carriers in the cell. An ordered array also slows an orbital just by mixing in the host's states that it folds nearby, as a random alloy wouldn't. So the slope is divided by that which the same mixture of up to 14 of the nearest would have in the rigid bands. The Fermi level and the edges keep the array's repulsion between those states, except among nearly level ones, whose mean is taken. The optical mass is ne²/ε₀ωp², with ωp unscreened, so a measured plasma edge lies lower by about √ε∞. It has no enhancement by phonons. None of these functionals has the carriers' dynamical screening, which narrows a real doped crystal's gap, and only the hybrid has part of their exchange. The absorption edge is the lowest vertical transition that the carriers don't block, whether or not it's allowed, with no excitons or band tails. The band that holds no carriers is taken to shift as its edge does. The array folds host states near the valence edge onto each other, and the dopant's self-consistent potential mixes them. The scattering potential is the root-mean-square matrix element between those that first become nearly level, about 0.13 eV from the edge and 0.89 Å⁻¹ apart, times the cell's volume. Where a second band is nearly level at the same wavevector, the mean includes the element with it too, which may be zero by symmetry. In the Born approximation the rate of scattering between them goes as its square. It isn't a mobility, and says nothing of scattering between other states. It's left out where the dopant mixes them strongly with further levels.", "known_error": "The masses missed our check against measured plasma energies: for 10 pairs of host and dopant, HSE06's median error was 32%, and the meta-GGAs' 19 to 34%. In HSE06, Mo in In₂O₃ got no mass, and counts as a miss. P in Ge was within 1%, Sn in In₂O₃ about 10% too light, C in GaAs 45% too heavy, and Nb in SrTiO₃ 65% too light. Two labs' masses for Al in ZnO themselves differ by a factor of 1.8. The rise of the absorption edge, or of the Fermi level over the valence edge, missed our check: for 10 donors in oxides and GaN, HSE06's was always above the measured one, by a median of 0.24 eV, or 82%, and the meta-GGAs' by 0.23 to 0.29 eV. It had the right order in 39 of the 41 pairs of one lab's samples that differ by over 0.05 eV. The gap's narrowing by carriers missed our check: for Si in β-Ga₂O₃ and Zn in GaAs, HSE06 gave only about 12% of that inferred from measurements, and the meta-GGAs about 5%. In our tests on F in ZnO and Al in Si, a cutoff of 620 eV with finer grids moved the meta-GGAs' change of gap, Fermi level and mass by at most 1%. For Al in 54 atoms of Si, a finer k-mesh moved HSE06's by 3%, 1% and under 1%. The array's shape matters. For 147 dopants in two shapes of cell, scaled to one concentration, r²SCAN's change of gap differed by a median of 0.012 eV (28% of it), and for one in ten by over 0.04 eV, or more than its own size. Between two shapes of cell, for 120 donors and acceptors in r²SCAN, the dopant's effect on the Fermi level differed by a median of 0.006 eV (2% of its depth), and for one in ten by over 0.04 eV (9%). Its effect on the mass differed by under 4% of the mass for nine in ten. ", "r²SCAN, a meta-GGA": {"k_mesh": "4×4×4, shifted off Γ", "spin": "It was started with a moment, and the array's moments are all parallel. An edge's level is the two spins' mean.", "outcome": "Each dopant gives 1 free hole to the host's valence band, or 4.1×10²⁰ cm⁻³.", "undoped_gap_eV": 0.878, "gap_change_eV": -0.029, "conduction_edge": {"shift_eV": 0.02, "weight_kept_percent": 99, "on_the_dopant_percent": 2.1, "minority_spin_over_majority_eV": 0.003}, "valence_edge": {"shift_eV": 0.049, "weight_kept_percent": 93, "on_the_dopant_percent": 5.5, "minority_spin_over_majority_eV": 0.011}, "next_valleys": [{"band": "conduction", "at": "K", "from_the_edge_when_undoped_eV": 0.139, "change_eV": -0.006}, {"band": "valence", "at": "K", "from_the_edge_when_undoped_eV": 0.071, "change_eV": -0.025}], "free_holes": {"with_the_dopant": {"fermi_level_below_the_valence_edge_eV": 0.084, "fermi_level_below_the_conduction_edge_eV": 0.934, "optical_mass_in_electron_masses": 1.33, "unscreened_plasma_energy_eV": 0.647}, "undoped_in_a_uniform_background": {"gap_change_eV": 0.004, "fermi_level_below_the_valence_edge_eV": 0.12, "optical_mass_in_electron_masses": 1.3, "unscreened_plasma_energy_eV": 0.656}, "undoped_with_rigid_bands": {"fermi_level_below_the_valence_edge_eV": 0.121, "optical_mass_in_electron_masses": 1.29, "optical_mass_by_axis": {"across c": 1.07}, "unscreened_plasma_energy_eV": 0.657, "states_at_the_fermi_level_per_eV_cm3": 7.3e+21}, "rigid_bands'_change_with_spin_orbit_coupling": {"fermi_level's_depth_eV": -0.017, "optical_mass_percent": -10}}, "band_at_the_fermi_surface": {"slope_over_the_undoped_band's": 0.93, "at_each_pair_of_k_points": [0.83, 1.02], "with_only_the_seven_nearest_put_down_to_the_array": 0.86, "with_the_array's_own_slowing": 0.59, "weight_kept_percent": 63, "on_the_dopant_percent": 11.0, "mostly_in_its_shell": "d", "on_the_replaced_atom_when_undoped_percent": 2.4}, "scattering_potential_for_holes_eV_ang3": 60.0, "notes": ["The mass with the dopant is rough, and may change much with the cell, since the band keeps only 60% of its weight at the sampled k-points."]}, "TASK, a meta-GGA made for band gaps": {"k_mesh": "4×4×4, shifted off Γ", "outcome": "Each dopant gives 1 free hole to the host's valence band, or 4.1×10²⁰ cm⁻³.", "undoped_gap_eV": 1.085, "gap_change_eV": -0.038, "conduction_edge": {"shift_eV": 0.019, "weight_kept_percent": 99, "on_the_dopant_percent": 2.1}, "valence_edge": {"shift_eV": 0.056, "weight_kept_percent": 91, "on_the_dopant_percent": 6.5, "split_between": [{"shift_eV": -0.268, "weight_percent": 7}, {"shift_eV": 0.059, "weight_percent": 91}]}, "next_valleys": [{"band": "conduction", "at": "K", "from_the_edge_when_undoped_eV": 0.027, "change_eV": -0.002}, {"band": "valence", "at": "K", "from_the_edge_when_undoped_eV": 0.038, "change_eV": -0.021}], "free_holes": {"undoped_in_a_uniform_background": {"gap_change_eV": 0.002, "fermi_level_below_the_valence_edge_eV": 0.114, "absorption_edge's_rise_eV": 0.082, "optical_mass_in_electron_masses": 1.1, "unscreened_plasma_energy_eV": 0.714}, "undoped_with_rigid_bands": {"fermi_level_below_the_valence_edge_eV": 0.113, "absorption_edge's_rise_eV": 0.078, "optical_mass_in_electron_masses": 1.09, "optical_mass_by_axis": {"across c": 0.924, "along c": 1.71}, "unscreened_plasma_energy_eV": 0.716, "states_at_the_fermi_level_per_eV_cm3": 6.9e+21}}, "scattering_potential_for_holes_eV_ang3": 68.0, "notes": ["We couldn't follow the unfolded band at the sampled k-points, where the dopant mixes strongly with it or another band crosses it, so it's given no Fermi level or mass.", "It may also have a state with a moment, as another method does. Their energies weren't compared."]}, "LAK, a meta-GGA made for gaps and bonding": {"k_mesh": "4×4×4, shifted off Γ", "spin": "It was started with a moment, and the array's moments are all parallel. An edge's level is the two spins' mean.", "outcome": "Each dopant gives 1 free hole to the host's valence band, or 4.1×10²⁰ cm⁻³.", "undoped_gap_eV": 0.942, "gap_change_eV": -0.034, "conduction_edge": {"shift_eV": 0.02, "weight_kept_percent": 99, "on_the_dopant_percent": 2.1, "minority_spin_over_majority_eV": 0.006}, "valence_edge": {"shift_eV": 0.054, "weight_kept_percent": 90, "on_the_dopant_percent": 5.6, "split_in_the_minority_spin_between": [{"shift_eV": -0.251, "weight_percent": 8}, {"shift_eV": 0.065, "weight_percent": 90}], "minority_spin_over_majority_eV": 0.021}, "next_valleys": [{"band": "conduction", "at": "K", "from_the_edge_when_undoped_eV": 0.171, "change_eV": -0.005}, {"band": "valence", "at": "K", "from_the_edge_when_undoped_eV": 0.025, "change_eV": -0.015}], "free_holes": {"undoped_in_a_uniform_background": {"gap_change_eV": 0.0, "fermi_level_below_the_valence_edge_eV": 0.106, "optical_mass_in_electron_masses": 1.13, "unscreened_plasma_energy_eV": 0.703}, "undoped_with_rigid_bands": {"fermi_level_below_the_valence_edge_eV": 0.104, "optical_mass_in_electron_masses": 1.13, "optical_mass_by_axis": {"across c": 0.964, "along c": 1.71}, "unscreened_plasma_energy_eV": 0.704, "states_at_the_fermi_level_per_eV_cm3": 7.1e+21}}, "scattering_potential_for_holes_eV_ang3": 62.0, "notes": ["We couldn't follow the unfolded band at the sampled k-points, where the dopant mixes strongly with it or another band crosses it, so it's given no Fermi level or mass."]}, "no_result": {"HSE06": "It wasn't run in this cell."}}, "run_times": ["PBEsol relaxation of a doped cell in VASP, 8 runs (72 atoms): 522 to 2,359 s each on 16 vCPUs (AMD EPYC).", "r²SCAN+rVV10 relaxation of a doped cell in VASP, 4 runs (72 to 96 atoms): 2,018 to 6,640 s each on 32 vCPUs (AMD EPYC).", "r²SCAN bands of the doped cell in VASP, 2 runs (96 atoms): 4,452 to 4,851 s each on 32 vCPUs (AMD EPYC, Intel Xeon).", "r²SCAN+rVV10 stress of the doped cell in VASP (96 atoms): 10,113 s on 32 vCPUs (AMD EPYC).", "r²SCAN+rVV10 stress of the undoped cell in VASP (96 atoms): 2,627 s on 32 vCPUs (Intel Xeon).", "r²SCAN bands of the undoped cell in VASP (96 atoms): 1,491 s on 32 vCPUs (AMD EPYC).", "r²SCAN bands of the undoped cell with carriers in a uniform background in VASP (96 atoms): 1,108 s on 32 vCPUs (AMD EPYC).", "TASK bands of the doped cell in VASP (96 atoms): 13,877 s on 32 vCPUs (Intel Xeon).", "TASK bands of the undoped cell in VASP (96 atoms): 1,842 s on 32 vCPUs (Intel Xeon).", "TASK bands of the undoped cell with carriers in a uniform background in VASP (96 atoms): 2,166 s on 32 vCPUs (AMD EPYC).", "LAK bands of the doped cell in VASP (96 atoms): 3,824 s on 32 vCPUs (Intel Xeon).", "LAK bands of the undoped cell in VASP (96 atoms): 1,823 s on 32 vCPUs (AMD EPYC).", "LAK bands of the undoped cell with carriers in a uniform background in VASP (96 atoms): 1,731 s on 32 vCPUs (AMD EPYC)."]}